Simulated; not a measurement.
{"formula": "BaHg2F8", "space_group": "I422", "property": "relaxed structure and formation energy", "method": {"name": "r²SCAN", "program": "dft", "known_error": "On oxides and halides in our tests, it missed measured formation enthalpies by 0.07 eV per atom and volumes by 1% on average. Its competing phases and elements may have used any of our builds. Put on one zero, their energies agreed within 0.13 meV per atom in nine of ten, but about one magnetic run in fifty ended in another state."}, "notes": ["A learned potential took the relaxation's first steps, and DFT finished it. No distortion of lower symmetry was looked for, except any that an order of spins or orbitals brings, so the crystal may be unstable against one.", "The values with spin–orbit coupling rest on a further run, with no atom moved and the spins started along c. All the others leave it out.", "The hull is built from a list of measured and predicted phases of these elements, in the same method. Most of those were relaxed by a learned potential and then loosely by DFT, which in a few left the potential's cell as it was.", "The formation energy is relative to bcc Ba, solid Hg and F₂ molecules.", "Its gap is called direct or indirect in the zone of the magnetic cell, which is twice as large as the crystal's primitive cell and folds its bands.", "r²SCAN can choose the wrong magnetic order, or give one to a crystal that really has none."], "caution": "Some of these results are doubtful; see the notes after them.", "values": {"formation_energy_eV_per_atom": -2.061, "energy_above_hull_meV_per_atom": 18, "cohesive_energy_eV_per_atom": 2.97, "band_gap_eV": 1.04, "gap_is_direct": false, "least_direct_gap_eV": 1.07, "density_g_per_cm3": 5.73, "volume_Å3_per_atom": 18.19, "magnetic_order": "antiferromagnetic", "kind_of_order_is_decided_in_this_method": false, "net_moment_μB_per_formula_unit": 0.0, "formation_energy_with_spin_orbit_eV_per_atom": -2.07, "band_gap_with_spin_orbit_eV": 0.96, "dimensions_of_bonding": 3, "is_polar": false, "nearest_neighbours_Å": {"Hg–F": 2.05, "Ba–F": 2.67}, "neighbours": {"Ba": "8 F at 2.67 Å", "Hg": "4 F at 2.05 Å [HgF₄ square, angles 84 to 96°]", "F": "1 Hg at 2.05 Å and 1 Ba at 2.67 Å"}, "lowest_mixture_of_other_formulas": [{"formula": "BaHgF5", "space_group": "P2_12_12_1", "share_of_atoms": 0.636, "formation_energy_eV_per_atom": -2.54, "structure_is_by_analogy": true}, {"formula": "HgF4", "space_group": "P2_1/c", "share_of_atoms": 0.227, "formation_energy_eV_per_atom": -1.067, "structure_is_from": "our own calculations"}, {"formula": "HgF2", "space_group": "Fm-3m", "share_of_atoms": 0.136, "formation_energy_eV_per_atom": -1.614, "structure_is_from": "the Materials Project"}], "energy_above_that_mixture_meV_per_atom": 18}, "structure": {"cell": {"a": 5.658, "c": 12.501}, "sites": [["Ba", "2a", 0, 0, 0], ["Hg", "4d", 0, 0.5, 0.25], ["F", "16k", 0.1859, 0.3047, 0.8598]], "relaxed_in": "r²SCAN", "before_relaxation": {"source": "a calculated one from the Alexandria database", "space_group": "I422", "cell": {"a": 5.838, "c": 12.548}, "sites": [["Ba", "2a", 0, 0, 0], ["Hg", "4d", 0, 0.5, 0.25], ["F", "16k", 0.1815, 0.3063, 0.8621]]}}, "notes_on_the_results": {"notes": ["Through its 8 F, Ba shares corners with 8 Hg. Through its 4 F, Hg shares corners with 4 Ba.", "Another structure of this formula, one built by analogy with a form of BaSc₂F₈, in space group C2, lies 17 meV per atom below the crystal. That structure has a formation energy of −2.078 eV per atom and 15.3 Å³ per atom, and is listed with 11 atoms in its primitive cell. On its own mesh of k-points, that structure's gap is 0.8 eV in r²SCAN (a full calculation may find another magnetic order, and a gap that differs by about 1 eV).", "The relaxed crystal is itself among the listed phases, one from Alexandria.", "The magnetic order is undecided, since the lowest states are too close to rank with confidence.", "The gap depends on the order: in r²SCAN and on the same k-points, another state, with a net moment of 2.0 μB per formula unit, has a gap that is 0.11 eV narrower.", "At its size, the gap in r²SCAN is typically 20 to 40% too narrow, by our tests, and can be under half the real one."]}, "run_times": {"relaxation_and_ground_state": ["The learned potential PET-MAD, first guess at the structure, which DFT may not use (11 atoms): 23 s on 4 vCPUs (Intel Xeon).", "r²SCAN single point, 12 runs: from 13 s (11 atoms, 75 k-points, light settings) to 46 s (11 atoms, 200 k-points, spin-polarised) on 4 vCPUs (Intel Xeon), summing to 5.4 min.", "r²SCAN single point, 2 runs (22 atoms, spin-polarised): 8 s (36 k-points, light settings) and 8 s (100 k-points) on 16 vCPUs (AMD EPYC).", "r²SCAN relaxation (11 atoms, 5×5×5 k-mesh, spin-polarised, 5 steps): 9 s on 16 vCPUs (AMD EPYC).", "r²SCAN single point with band energies, 3 runs (22 atoms, spin-polarised): from 15 s (100 k-points, bands at 21 k-points) to 25 s (16 k-points, bands at 13 k-points) on 16 vCPUs, summing to 60 s.", "r²SCAN+SOC single point with band energies (22 atoms, 16 k-points, bands at 13 k-points): 47 s on 16 vCPUs (Intel Xeon).", "Together these used 58 vCPU-minutes."]}}